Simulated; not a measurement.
{"formula": "Sn5AsSe4", "space_group": "I4/m", "property": "plasma frequency and Fermi velocity", "method": {"name": "r²SCAN+rVV10", "program": "The DFT code and BoltzTraP2 26.3.1", "known_error": "In our tests on 28 metals, its plasma frequencies missed the measured ones by 13% in the median and were mostly too high, most of all in the magnets Fe and FeSn, at 1.7 and 2.6 times the measured."}, "notes": ["BoltzTraP2 interpolated the bands from 352 irreducible k-points. The sums over the Fermi surface are at 300 K, without spin–orbit coupling. The plasma frequency is Drude's, unscreened. All electrons are taken to have one mean free path λ, which isn't calculated. Correlations that make electrons heavier are left out."], "values": {"plasma_frequency_eV": 3.77, "rms_fermi_velocity_1e5_m_per_s": 7.01, "resistivity_times_mean_free_path_1e-16_ohm_m2": 25.4, "lowest_plasma_frequency_eV": 3.59, "highest_plasma_frequency_eV": 4.11, "resistivity_times_mean_free_path_along_best_axis_1e-16_ohm_m2": 21.5, "resistivity_times_mean_free_path_along_worst_axis_1e-16_ohm_m2": 27.9}, "structure": {"cell": {"a": 9.389, "c": 5.896}, "sites": [["Sn", "2a", 0, 0, 0], ["Sn", "8h", 0.2102, 0.4019, 0], ["As", "2b", 0, 0, 0.5], ["Se", "8h", 0.1016, 0.702, 0]], "relaxed_in": "r²SCAN+rVV10", "starting_structure": "a calculated one from the Alexandria database"}, "ground_state": {"method": "r²SCAN+rVV10", "program": "dft", "energy_above_hull_meV_per_atom": 50, "magnetic_order": "none"}, "notes_on_the_results": {"notes": ["The plasma frequency is 3.59 eV in the ab plane and 4.11 along c, with a root mean square of 3.77. On their own k-mesh, these sums have 0.29 states per eV and atom at the Fermi level.", "The resistivity times λ is 27.9 × 10⁻¹⁶ Ω m² in the ab plane and 21.5 along c, with a harmonic mean of 25.4."]}, "run_times": {"this_property": ["r²SCAN+rVV10 single point with band energies, 5 runs (10 atoms, 180 k-points): from 9 s (bands at 50 k-points) to 27 s (bands at 320 k-points) on 16 vCPUs (AMD EPYC), summing to 80 s.", "BoltzTraP2, band interpolation and Boltzmann transport, 3 runs (10 atoms, 4 bands): from 5 s (50 irreducible k-points) to 6 s (352 irreducible k-points) on 4 vCPUs (AMD EPYC), summing to 17 s.", "Together these used 22 vCPU-minutes."]}}